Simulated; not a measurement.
{"formula": "BaMg2Ga", "space_group": "P4/nmm", "property": "electric field gradients and quadrupole couplings", "method": {"name": "r²SCAN", "program": "dft", "known_error": "In our tests on 74 crystals, 83 quadrupole couplings of various elements lay typically 10% from the measured ones, and within 25% four times in five, though small ones can be far off."}, "notes": ["The gradients are for atoms at rest. Vzz is the tensor's principal value of largest size. A coupling is the size of eQVzz/h, for the isotope's tabulated quadrupole moment Q (Stone, IAEA, INDC(NDS)-0833, 2021). A site's number counts its element's sites in the structure's order."], "caution": "Some of these results are doubtful; see the notes after them.", "structure": {"origin_choice": 2, "cell": {"a": 4.658, "c": 10.989}, "sites": [["Ba", "2c", 0.25, 0.25, 0.2552], ["Mg", "2a", 0.75, 0.25, 0], ["Mg", "2c", 0.25, 0.25, 0.5825], ["Ga", "2c", 0.25, 0.25, 0.8512]], "relaxed_in": "r²SCAN", "starting_structure": "a calculated one from the Alexandria database"}, "values": {"sites": {"Ba": {"Vzz_1e21_V_per_m2": 7.69, "asymmetry": 0.0, "isotope": "137Ba", "quadrupole_coupling_size_MHz": 43.9, "highest_NQR_line_MHz": 21.9}, "Mg1": {"Vzz_1e21_V_per_m2": -0.14, "asymmetry": 0.0, "isotope": "25Mg", "quadrupole_coupling_size_MHz": 0.657, "highest_NQR_line_MHz": 0.197}, "Mg2": {"Vzz_1e21_V_per_m2": -0.9, "asymmetry": 0.0, "isotope": "25Mg", "quadrupole_coupling_size_MHz": 4.35, "highest_NQR_line_MHz": 1.3}, "Ga": {"Vzz_1e21_V_per_m2": 2.03, "asymmetry": 0.0, "Vzz_axis": "along c (towards a neighbouring Mg)", "isotope": "69Ga", "quadrupole_coupling_size_MHz": 8.4, "highest_NQR_line_MHz": 4.2}}}, "ground_state": {"method": "r²SCAN", "program": "dft", "energy_above_hull_meV_per_atom": 73, "magnetic_order": "none"}, "notes_on_the_results": {"notes": ["By Löwdin's projections, Ga's p orbital along the axis of Vzz holds 1.09 electrons, and the two across it 1.04 each on average. These counts move charge from anions to cations, so they compare only between sites with like neighbours, and to about 0.03 electron. In our tests an imbalance of under 0.2 electron followed the gradient poorly.", "At Ba, Mg1 and Mg2, a coarser mesh of k-points may change the gradient by up to a quarter, or by 0.04 × 10²¹ V/m² where it is small.", "The remaining notes are on the crystal's structure and ground state.", "Another structure of this formula, one from Alexandria in space group Cmcm, lies 52 meV per atom below the crystal."]}, "run_times": {"this_property": ["r²SCAN single point with electric field gradients (8 atoms, 1,620 k-points): 9 s on 16 vCPUs (AMD EPYC).", "r²SCAN single point with electric field gradients (8 atoms, 768 k-points): 36 s on 4 vCPUs (Intel Xeon).", "r²SCAN single point (8 atoms, 384 k-points): 34 s on 4 vCPUs (Intel Xeon).", "Together these used 7.1 vCPU-minutes."]}}